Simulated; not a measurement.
{"formula": "YAl6", "space_group": "P4/nbm", "property": "relaxed structure and formation energy", "method": {"name": "r²SCAN", "program": "dft", "known_error": "On alloys and other crystals with few anions or none in our tests, it missed measured formation enthalpies by 0.05 eV per atom and volumes by 1.5% on average. Its competing phases and elements may have used any of our builds. Put on one zero, their energies agreed within 0.13 meV per atom in nine of ten, but about one magnetic run in fifty ended in another state."}, "notes": ["A learned potential took the relaxation's first steps, and DFT finished it. No distortion of lower symmetry was looked for, except any that an order of spins or orbitals brings, so the crystal may be unstable against one.", "The hull is built from a list of measured and predicted phases of these elements, in the same method. Most of those were relaxed by a learned potential and then loosely by DFT, which in a few left the potential's cell as it was.", "In our tests the cohesive energies of 22 transition metals missed by 0.4 eV per atom on average, and a compound carries its elements' errors in proportion.", "The states at the Fermi level are averaged over about 0.1 eV.", "A label such as Al1 counts that element's sites, in the structure's order.", "The formation energy is relative to hcp Y (ferromagnetic in r²SCAN, unlike the real metal; the moments lower that metal by about 40 meV per Y atom) and fcc Al.", "Our list of phases has no other structure of this formula, so none was compared."], "values": {"formation_energy_eV_per_atom": -0.183, "energy_above_hull_meV_per_atom": 84, "cohesive_energy_eV_per_atom": 3.85, "band_gap_eV": 0.0, "states_at_fermi_level_per_eV_per_atom": 0.19, "unenhanced_sommerfeld_coefficient_mJ_per_K2_per_mol_of_atoms": 0.45, "density_g_per_cm3": 3.08, "volume_Å3_per_atom": 19.32, "magnetic_order": "none", "dimensions_of_bonding": 3, "is_polar": false, "nearest_neighbours_Å": {"Al–Al": 2.51, "Y–Al": 3.15}, "neighbours": {"Y": "12 Al (4 at 3.15 and 8 at 3.19 Å)", "Al1": "5 Al (1 at 2.51 and 4 at 2.65 Å) and 4 Y at 3.19 Å", "Al2": "10 Al at 2.59 to 3.07 Å and 1 Y at 3.15 Å"}, "lowest_mixture_of_other_formulas": [{"formula": "YAl3", "space_group": "P6_3/mmc", "share_of_atoms": 0.571, "formation_energy_eV_per_atom": -0.468, "structure_is_from": "the Materials Project"}, {"formula": "Al", "share_of_atoms": 0.429}], "energy_above_that_mixture_meV_per_atom": 84}, "structure": {"origin_choice": 2, "cell": {"a": 5.87, "c": 7.849}, "sites": [["Y", "2c", 0.75, 0.25, 0], ["Al", "4g", 0.25, 0.25, 0.1601], ["Al", "8m", 0.0741, 0.9259, 0.3551]], "relaxed_in": "r²SCAN", "before_relaxation": {"source": "a calculated one from the Alexandria database", "space_group": "P4/nbm", "origin_choice": 2, "cell": {"a": 5.905, "c": 7.867}, "sites": [["Y", "2c", 0.75, 0.25, 0], ["Al", "4g", 0.25, 0.25, 0.1601], ["Al", "8m", 0.0756, 0.9244, 0.3554]]}}, "notes_on_the_results": {"notes": ["The relaxed crystal is itself among the listed phases, one built by analogy with a form of YGa₆.", "No moments survive from a start with parallel spins.", "Its electrons could fill whole bands, but these overlap the next by at least 1.60 eV."]}, "run_times": {"relaxation_and_ground_state": ["The learned potential PET-MAD, first guess at the structure, which DFT may not use (14 atoms): 17 s on 4 vCPUs (Intel Xeon).", "r²SCAN single point, 4 runs (14 atoms): from 7 s (108 k-points, light settings) to 15 s (360 k-points) on 4 vCPUs (AMD EPYC), summing to 40 s.", "r²SCAN relaxation (14 atoms, 150 k-points, 6 steps): 8 s on 16 vCPUs (AMD EPYC).", "r²SCAN single point with band energies (14 atoms, 245 k-points, bands at 90 k-points): 6 s on 16 vCPUs (AMD EPYC).", "Together these used 7.5 vCPU-minutes."]}}